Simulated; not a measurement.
{"formula": "Zn2SnGeN4", "space_group": "Pmn2_1", "property": "electric field gradients and quadrupole couplings", "method": {"name": "r²SCAN", "program": "dft", "known_error": "In our tests on 74 crystals, 83 quadrupole couplings of various elements lay typically 10% from the measured ones, and within 25% four times in five, though small ones can be far off."}, "notes": ["The gradients are for atoms at rest. Vzz is the tensor's principal value of largest size. A coupling is the size of eQVzz/h, for the isotope's tabulated quadrupole moment Q (Stone, IAEA, INDC(NDS)-0833, 2021). A site's number counts its element's sites in the structure's order.", "Spin–orbit coupling is left out, which can move the gradients at and beside Sn. In our tests it moved some heavy elements' by next to nothing, and Bi's in Bi₂Se₃ by over half."], "caution": "Some of these results are doubtful; see the notes after them.", "values": {"sites": {"Zn": {"Vzz_1e21_V_per_m2": -1.73, "asymmetry": 0.66, "isotope": "67Zn", "quadrupole_coupling_size_MHz": 5.1, "highest_NQR_line_MHz": 1.43}, "Sn": {"Vzz_1e21_V_per_m2": 4.17, "asymmetry": 0.46}, "Ge": {"Vzz_1e21_V_per_m2": 1.25, "asymmetry": 0.21, "isotope": "73Ge", "quadrupole_coupling_size_MHz": 5.9, "highest_NQR_line_MHz": 0.98}, "N1": {"Vzz_1e21_V_per_m2": -3.9, "asymmetry": 0.67, "Vzz_axis": "along a", "isotope": "14N", "quadrupole_coupling_size_MHz": 1.93, "highest_NQR_line_MHz": 1.76}, "N2": {"Vzz_1e21_V_per_m2": -3.61, "asymmetry": 0.86, "Vzz_axis": "along a", "isotope": "14N", "quadrupole_coupling_size_MHz": 1.78, "highest_NQR_line_MHz": 1.72}, "N3": {"Vzz_1e21_V_per_m2": 3.41, "asymmetry": 0.89, "Vzz_axis": "along a", "isotope": "14N", "quadrupole_coupling_size_MHz": 1.68, "highest_NQR_line_MHz": 1.64}}}, "structure": {"cell": {"a": 6.487, "b": 5.702, "c": 5.335}, "sites": [["Zn", "4b", 0.2491, 0.1661, 0], ["Sn", "2a", 0, 0.341, 0.5004], ["Ge", "2a", 0, 0.6719, 0.0016], ["N", "2a", 0, 0.3608, 0.8885], ["N", "2a", 0, 0.674, 0.3506], ["N", "4b", 0.2339, 0.8284, 0.8833]], "relaxed_in": "r²SCAN", "starting_structure": "a calculated one from the Alexandria database"}, "ground_state": {"method": "r²SCAN", "program": "dft", "energy_above_hull_meV_per_atom": 11, "magnetic_order": "none"}, "notes_on_the_results": {"notes": ["By Löwdin's projections, N1's p orbital along the axis of Vzz holds 1.68 electrons, and the two across it 1.45 each on average; N2's p orbital along the axis of Vzz holds 1.67 electrons, and the two across it 1.46 each on average; N3's p orbital along the axis of Vzz holds 1.37 electrons, and the two across it 1.60 each on average. These counts move charge from anions to cations, so they compare only between sites with like neighbours, and to about 0.03 electron. They can explain a change of tens of percent in a gradient, but no smaller one.", "Where the asymmetry is near 1, Vzz's sign and axis say little.", "The remaining notes are on the crystal's structure and ground state.", "At its size, the gap in r²SCAN is typically 20 to 40% too narrow, by our tests, and can be under half the real one."]}, "run_times": {"this_property": ["r²SCAN single point with electric field gradients (16 atoms, 200 k-points): 40 s on 4 vCPUs (AMD EPYC).", "r²SCAN single point (16 atoms, 200 k-points): 22 s on 4 vCPUs (AMD EPYC).", "Together these used 4.1 vCPU-minutes."]}}